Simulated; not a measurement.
{"formula": "CsZnCmS3", "space_group": "Cmcm", "property": "band gap", "method": {"name": "HSE06, without phonons or spin–orbit coupling, but for the values that name the coupling", "program": "dft", "known_error": "We have no test on such magnets, and in our tests on four magnetic dioxides of actinides HSE06 missed the measured gap by 0.3 eV on average."}, "notes": ["Whether the gap is direct is judged in the zone of the magnetic cell, which is twice as large as the crystal's primitive cell and folds its bands.", "That is with the moments along c, and is only an estimate, since a magnet's band edges may be other states in the two methods.", "The remaining notes are on the crystal's structure and ground state.", "Nearly all the compounds of Cm from which the hull is built are copies of like elements' compounds, so a missing competing phase is likelier than usual.", "r²SCAN+rVV10 can choose the wrong magnetic order, or give one to a crystal that really has none."], "values": {"band_gap_eV": 3.56, "gap_type": "indirect", "least_direct_gap_eV": 3.64, "band_gap_with_spin_orbit_eV": 3.4}, "structure": {"cell": {"a": 4.051, "b": 15.24, "c": 10.72}, "sites": [["Cs", "4c", 0, 0.2615, 0.25], ["Zn", "4c", 0, 0.5415, 0.25], ["Cm", "4a", 0, 0, 0], ["S", "4c", 0, 0.95, 0.25], ["S", "8f", 0, 0.3822, 0.5647]], "relaxed_in": "r²SCAN+rVV10", "starting_structure": "a guess, made by putting other elements into another crystal's structure, with its cell estimated from like compounds, by learned potentials and a fit to DFT's volumes"}, "ground_state": {"method": "r²SCAN+rVV10", "program": "dft", "energy_above_hull_meV_per_atom": 0, "band_gap_eV": 2.9, "band_gap_with_spin_orbit_eV": 2.74, "magnetic_order": "antiferromagnetic"}, "notes_on_the_results": {"notes": ["The gap with spin–orbit coupling is HSE06's, less the 0.16 eV that the coupling takes from the gap in r²SCAN+rVV10 on this structure."]}, "run_times": {"this_property": ["HSE06 single point with band energies (24 atoms, 12 k-points, bands at 11 k-points, spin-polarised): 15 min on 32 vCPUs (Intel Xeon)."]}}